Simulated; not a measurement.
{"formula": "C18H28MnN6O2S2", "space_group": "P-1", "property": "electric field gradients and quadrupole couplings", "method": {"name": "r²SCAN+rVV10", "program": "dft", "known_error": "In our tests on 74 crystals, none a known magnet or with a U, 83 quadrupole couplings lay typically 10% from the measured ones, but small ones can be far off, and in four salts with nearly degenerate d orbitals Fe's Mössbauer splittings were mostly 1.6 to 3 times too large."}, "notes": ["The gradients are for atoms at rest. Vzz is the tensor's principal value of largest size. A coupling is the size of eQVzz/h, for the isotope's tabulated quadrupole moment Q (Stone, IAEA, INDC(NDS)-0833, 2021). A site's number counts its element's sites in the structure's order.", "The gradients are those of the magnetic state, whose order, uneven filling of the orbitals or slight distortion can give a site a gradient or an asymmetry that the structure's symmetry forbids. Where it makes a site's atoms differ, the largest is given. An NQR line leaves out the hyperfine field of that order, which would split it.", "Our tests had no ²H, and no ¹⁴N in a molecule. Where water or a CH₃, NH₃ or NH₄ group turns, a measured coupling is an average, and can be far smaller.", "The remaining notes are on the crystal's structure and ground state.", "Without a U, the gap in r²SCAN+rVV10 of a compound with moments on an open d shell can be several times too narrow.", "r²SCAN+rVV10 can choose the wrong magnetic order, or give one to a crystal that really has none."], "caution": "Some of these results are doubtful; see the notes after them.", "structure": {"cell": {"a": 6.968, "b": 8.24, "c": 10.097, "alpha": 75.68, "beta": 84.12, "gamma": 77.88}, "sites": [["N", "2i", 0.0862, 0.2135, 0.8402], ["N", "2i", 0.1334, 0.0751, 0.1519], ["N", "2i", 0.2279, 0.63, 0.5422], ["H", "2i", -0.0031, 0.3803, 0.9659], ["H", "2i", 0.0059, 0.8437, 0.5587], ["H", "2i", 0.0694, 0.6335, 0.7984], ["H", "2i", 0.1812, 0.0724, 0.695], ["H", "2i", 0.18, 0.5748, 0.3555], ["H", "2i", 0.2391, 0.8881, 0.4859], ["H", "2i", 0.274, 0.3048, 0.5164], ["H", "2i", 0.2063, 0.8065, 0.6637], ["H", "2i", 0.3238, 0.7323, 0.3439], ["H", "2i", 0.3516, 0.6343, 0.1313], ["H", "2i", 0.3584, 0.8507, 0.8697], ["H", "2i", 0.4256, 0.5137, 0.4048], ["H", "2i", 0.4797, 0.807, 0.1044], ["H", "2i", 0.4528, 0.3487, 0.9957], ["Mn", "1a", 0, 0, 0], ["C", "2i", 0.0593, 0.3701, 0.8647], ["C", "2i", 0.1018, 0.5117, 0.7705], ["C", "2i", 0.1628, 0.1981, 0.7153], ["C", "2i", 0.1655, 0.8013, 0.5637], ["C", "2i", 0.183, 0.4953, 0.639], ["C", "2i", 0.2147, 0.33, 0.6143], ["C", "2i", 0.2507, 0.1067, 0.2128], ["C", "2i", 0.2924, 0.611, 0.4044], ["C", "2i", 0.4243, 0.7233, 0.0548], ["O", "2i", 0.2836, 0.8198, 0.9568], ["S", "2i", 0.4088, 0.15, 0.3004]], "relaxed_in": "r²SCAN+rVV10", "starting_structure": "a measured one from the Crystallography Open Database"}, "values": {"sites": {"N1": {"Vzz_1e21_V_per_m2": -6.26, "asymmetry": 0.19, "isotope": "14N", "quadrupole_coupling_size_MHz": 3.1, "highest_NQR_line_MHz": 2.47}, "N2": {"Vzz_1e21_V_per_m2": -3.38, "asymmetry": 0.16, "isotope": "14N", "quadrupole_coupling_size_MHz": 1.67, "highest_NQR_line_MHz": 1.32}, "N3": {"Vzz_1e21_V_per_m2": -9.84, "asymmetry": 0.02, "isotope": "14N", "quadrupole_coupling_size_MHz": 4.86, "highest_NQR_line_MHz": 3.68}, "H1": {"Vzz_1e21_V_per_m2": 2.83, "asymmetry": 0.08, "isotope": "2H", "quadrupole_coupling_size_MHz": 0.195, "highest_NQR_line_MHz": 0.151}, "H2": {"Vzz_1e21_V_per_m2": 2.67, "asymmetry": 0.07, "isotope": "2H", "quadrupole_coupling_size_MHz": 0.185, "highest_NQR_line_MHz": 0.142}, "H3": {"Vzz_1e21_V_per_m2": 2.86, "asymmetry": 0.11, "isotope": "2H", "quadrupole_coupling_size_MHz": 0.198, "highest_NQR_line_MHz": 0.153}, "H4": {"Vzz_1e21_V_per_m2": 2.85, "asymmetry": 0.08, "isotope": "2H", "quadrupole_coupling_size_MHz": 0.197, "highest_NQR_line_MHz": 0.152}, "H5": {"Vzz_1e21_V_per_m2": 2.7, "asymmetry": 0.07, "isotope": "2H", "quadrupole_coupling_size_MHz": 0.186, "highest_NQR_line_MHz": 0.143}, "H6": {"Vzz_1e21_V_per_m2": 2.7, "asymmetry": 0.09, "isotope": "2H", "quadrupole_coupling_size_MHz": 0.187, "highest_NQR_line_MHz": 0.144}, "H7": {"Vzz_1e21_V_per_m2": 2.84, "asymmetry": 0.09, "isotope": "2H", "quadrupole_coupling_size_MHz": 0.196, "highest_NQR_line_MHz": 0.152}, "H8": {"Vzz_1e21_V_per_m2": 2.75, "asymmetry": 0.07, "isotope": "2H", "quadrupole_coupling_size_MHz": 0.19, "highest_NQR_line_MHz": 0.146}, "H9": {"Vzz_1e21_V_per_m2": 2.78, "asymmetry": 0.1, "isotope": "2H", "quadrupole_coupling_size_MHz": 0.192, "highest_NQR_line_MHz": 0.149}, "H10": {"Vzz_1e21_V_per_m2": 2.77, "asymmetry": 0.09, "isotope": "2H", "quadrupole_coupling_size_MHz": 0.191, "highest_NQR_line_MHz": 0.148}, "H11": {"Vzz_1e21_V_per_m2": 3.54, "asymmetry": 0.17, "isotope": "2H", "quadrupole_coupling_size_MHz": 0.244, "highest_NQR_line_MHz": 0.194}, "H12": {"Vzz_1e21_V_per_m2": 2.7, "asymmetry": 0.07, "isotope": "2H", "quadrupole_coupling_size_MHz": 0.187, "highest_NQR_line_MHz": 0.143}, "H13": {"Vzz_1e21_V_per_m2": 2.69, "asymmetry": 0.08, "isotope": "2H", "quadrupole_coupling_size_MHz": 0.186, "highest_NQR_line_MHz": 0.143}, "H14": {"Vzz_1e21_V_per_m2": 2.73, "asymmetry": 0.08, "isotope": "2H", "quadrupole_coupling_size_MHz": 0.189, "highest_NQR_line_MHz": 0.145}, "Mn": {"Vzz_1e21_V_per_m2": 6.34, "asymmetry": 0.12, "Vzz_axis": "towards a neighbouring O", "isotope": "55Mn", "quadrupole_coupling_size_MHz": 50.6, "highest_NQR_line_MHz": 15.1}, "C1": {"Vzz_1e21_V_per_m2": 2.93, "asymmetry": 0.72}, "C2": {"Vzz_1e21_V_per_m2": 1.85, "asymmetry": 0.45}, "C3": {"Vzz_1e21_V_per_m2": 2.99, "asymmetry": 0.7}, "C4": {"Vzz_1e21_V_per_m2": 3.09, "asymmetry": 0.17}, "C5": {"Vzz_1e21_V_per_m2": 2.84, "asymmetry": 0.98}, "C6": {"Vzz_1e21_V_per_m2": 1.79, "asymmetry": 0.44}, "C7": {"Vzz_1e21_V_per_m2": -3.31, "asymmetry": 0.03}, "C8": {"Vzz_1e21_V_per_m2": 3.2, "asymmetry": 0.07}, "C9": {"Vzz_1e21_V_per_m2": 4.39, "asymmetry": 0.04}, "O": {"Vzz_1e21_V_per_m2": -17.2, "asymmetry": 0.79, "isotope": "17O", "quadrupole_coupling_size_MHz": 10.6, "highest_NQR_line_MHz": 2.91}, "S": {"Vzz_1e21_V_per_m2": 21.1, "asymmetry": 0.1, "isotope": "33S", "quadrupole_coupling_size_MHz": 35.3, "highest_NQR_line_MHz": 17.7}}}, "ground_state": {"method": "r²SCAN+rVV10", "program": "dft", "energy_above_hull_meV_per_atom": 181, "magnetic_order": "ferromagnetic", "kind_of_order_is_decided_in_this_method": false}, "notes_on_the_results": {"notes": ["By Löwdin's projections, Mn's d orbitals hold 5.21 electrons, and dxy + dx²−y² − (dxz + dyz)/2 − dz² is +0.03, with z along the axis of Vzz. These counts move charge from anions to cations, so they compare only between sites with like neighbours, and to about 0.03 electron. A positive imbalance makes Vzz more positive, but uneven p orbitals, which aren't counted, often outweigh it.", "Where the asymmetry is near 1, Vzz's sign and axis say little.", "The remaining notes are on the crystal's structure and ground state.", "Its volume ends 6% smaller than in the measured structure from which it began. The calculation leaves out thermal and zero-point expansion.", "The magnetic order is undecided, since the lowest states are too close to rank with confidence."]}, "run_times": {"this_property": ["r²SCAN+rVV10 single point with electric field gradients (57 atoms, 90 k-points, spin-polarised): 66 s on 16 vCPUs (AMD EPYC).", "r²SCAN+rVV10 single point (57 atoms, 90 k-points, spin-polarised): 97 s on 16 vCPUs (AMD EPYC).", "Together these used 43 vCPU-minutes."]}}